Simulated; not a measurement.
{"molecule": "SiF3(NHtBu)", "what": "The cross section and rate for the ionisation of (tert-butylamino)trifluorosilane by electrons, with its polarisability, in the gas", "formula": "C4H10F3NSi", "ligands": {"NHtBu": "tert-butylamido"}, "about": "Each species is calculated as one molecule in vacuum, in its lowest form found. Molecules are chosen to fill series, and some have never been made.", "series": ["The ions of Si(NHtBu)X3, in the gas", "The ions of SiF3X, in the gas", "The ions of SiFₙ(NHtBu), in the gas"], "method": {"structure": "The lowest form found of the neutral, a singlet, from starts that the learned potential OrbMol-v2 proposed. It was relaxed in ωB97X-D3(BJ), in PySCF.", "cross_section": "The binary-encounter-Bethe (BEB) model of Kim and Rudd (Phys. Rev. A 50, 3954), a formula with no fitted constant, on the binding and kinetic energies of Hartree–Fock orbitals from PySCF 2.15.1. Those are in def2-TZVP. The level with the largest share (99%) of the orbital that ωB97X-D3(BJ)'s ion lacks is moved to ωB97M-V's vertical ionisation energy, as is any that lies above that, and the others keep Hartree–Fock's energies, which are often too deep. The rates depend strongly on those levels, so they're rougher than the peak. It's the total over all the ions that a collision gives, but leaves out excitation followed by autoionisation. Orbitals of like energies are listed together. Atoms beyond Ne have that basis uncontracted, and SBKJC core potentials, after Huo and Kim (Chem. Phys. Lett. 319, 576). Ionisation from those cores is left out.", "on_G₀W₀'s_levels": "The same sum, on ωB97X-D3(BJ)'s orbitals in that basis, with their binding energies from PySCF's G₀W₀ (density-fitted, by analytic continuation), and with no level moved. Each estimates a band of the photoelectron spectrum, without spin–orbit coupling, though beyond about 20 eV a real band often breaks up into satellites. Levels that DFT puts deeper than 40 eV only keep DFT's energies, and are marked so. A level's make-up is Löwdin's, in the free atoms' orbitals.", "dipole_and_polarisability": "ωB97M-V without its VV10 term, in PySCF, with all electrons in x2c-TZVPPall and diffuse functions. The polarisability is the electronic part alone, from the dipole in small static fields."}, "checks_against_measurements": ["On 13 measured peak cross sections of main-group molecules (etchants, CO2 and halides of Si, Ga, Ge and Sn), BEB on Hartree–Fock's levels is off by a mean of 1.54 Å² (20.6%), and it misses the limits that were set beforehand (20% in values, 50% in their differences, and 85% of those with the right sign). Its mean signed error is -9.8%, and its largest is 3.71 Å². Its differences between related molecules are 38% off, and 10 of the 11 that are clearly not zero have the right sign. On those 13, BEB on G₀W₀'s levels is off by 22.7%, and misses the limits too. On 7 more (alcohols, oxides of nitrogen and C2H2), which are too few to judge, the two are off by 12.5% and 20.6%, or 16.1% and 19.5% with a rough value for SiMe4.", "The rates, and the cross sections away from the peak, aren't checked.", "On 240 measured photoelectron bands up to 20 eV, of 50 small closed-shell molecules with no metal (matched in order), G₀W₀ is off by a mean of 0.24 eV (1.6%) and at most 1.0 eV, which passes the limit of 3% that was set beforehand. On 58 measured first bands of closed shells, many with heavy atoms, G₀W₀ is off by a mean of 0.15 eV (1.3%) and at most 0.5 eV, which passes the limit of 3% that was set beforehand. Radicals' aren't checked.", "On 16 measured polarisabilities (of hydrides, halides, three metallocenes and OsO4), ωB97M-V is off by a mean of 0.31 Å³ (3.6%), which passes the limit of 6% that was set beforehand, as do its trends. It had no case like this one, so this counts as unchecked."], "vertical_ionisation_energy_eV": {"ωB97M-V": 9.83, "PBE0-D3(BJ)": 9.65, "r²SCAN-D4": 9.49, "B2GP-PLYP-D3(BJ)": 9.85, "CCSD(T)": 9.94}, "Hartree–Fock_orbitals_[binding_eV,kinetic_eV,electrons]": [[11.2, 44.3, 2, "moved to the ionisation energy"], [13.1, 35.9, 2], [13.6, 33.4, 2], [14.3, 28.7, 2], [14.3, 37.9, 2], [14.8, 29.6, 2], [15.2, 27.4, 2], [16.1, 31.0, 2], [16.9, 33.2, 2], [17.4, 51.2, 2], [17.4, 82.7, 2], [17.7, 63.2, 2], [17.9, 81.1, 2], [18.2, 61.2, 2], [18.6, 79.5, 4], [19.4, 60.6, 2], [20.0, 75.4, 4], [21.1, 45.0, 2], [22.2, 61.2, 2], [25.8, 34.7, 4], [28.7, 40.2, 2], [33.1, 44.6, 2], [43.6, 102.5, 6], [305.9, 435.9, 8], [423.3, 601.7, 2], [715.6, 1013.4, 6]], "BEB_cross_section_Å²": {"10 eV": 0.0181, "12 eV": 0.248, "15 eV": 0.867, "20 eV": 3.5, "30 eV": 8.95, "50 eV": 14.3, "70 eV": 16.1, "100 eV": 16.4, "200 eV": 13.9, "500 eV": 8.59, "1000 eV": 5.32}, "its_peak": {"eV": 90, "Å²": 16.5}, "BEB_rate_coefficient_for_Maxwellian_electrons_m³_per_s": {"kT = 2 eV": {"value": 1.6e-16, "with_the_methods'_highest_and_lowest_ionisation_energies": [1.6e-16, 1.9e-16]}, "kT = 3 eV": {"value": 1.6e-15, "with_the_methods'_highest_and_lowest_ionisation_energies": [1.6e-15, 1.7e-15]}, "kT = 5 eV": {"value": 1.3e-14, "with_the_methods'_highest_and_lowest_ionisation_energies": [1.3e-14, 1.4e-14]}, "kT = 10 eV": {"value": 8.6e-14, "with_the_methods'_highest_and_lowest_ionisation_energies": [8.6e-14, 8.8e-14]}}, "on_G₀W₀'s_levels": {"G₀W₀_levels_[binding_eV,kinetic_eV,electrons,make-up]": [[10.1, 46.7, 2, "70% N 2p"], [12.3, 37.2, 2, "71% C 2p, 21% H 1s"], [12.7, 34.1, 2, "62% C 2p, 27% H 1s"], [13.4, 41.0, 2, "43% C 2p, 24% H 1s"], [13.6, 29.9, 2, "56% C 2p, 41% H 1s"], [14.0, 31.7, 2, "53% C 2p, 36% H 1s"], [14.4, 29.9, 2, "56% C 2p, 33% H 1s"], [15.1, 51.7, 2, "36% F 2p, 30% C 2p"], [15.3, 88.6, 2, "97% F 2p"], [15.6, 69.9, 2, "70% F 2p"], [15.6, 80.3, 2, "86% F 2p"], [16.2, 64.4, 4, "64% F 2p, 21% C 2p"], [16.3, 49.7, 2, "42% F 2p, 36% C 2p"], [16.4, 72.2, 2, "80% F 2p"], [16.7, 42.9, 2, "44% C 2p, 24% F 2p"], [17.8, 60.1, 4, "56% F 2p"], [17.9, 76.1, 2, "87% F 2p"], [19.3, 51.3, 2, "33% F 2p"], [20.0, 50.5, 2, "32% F 2p"], [22.9, 35.4, 4, "46% C 2s, 32% H 1s"], [25.0, 41.4, 2, "39% C 2s, 20% H 1s"], [28.4, 45.1, 2, "40% N 2s, 28% C 2s"], [37.4, 105.7, 4, "88% F 2s"], [38.2, 96.6, 2, "81% F 2s"], [280.0, 435.5, 8, "99% C 1s", "DFT's"], [392.2, 601.3, 2, "100% N 1s", "DFT's"], [673.8, 1012.8, 6, "100% F 1s", "DFT's"]], "BEB_cross_section_Å²": {"12 eV": 0.193, "15 eV": 1.14, "20 eV": 4.57, "30 eV": 10.7, "50 eV": 16.5, "70 eV": 18.3, "100 eV": 18.5, "200 eV": 15.5, "500 eV": 9.54, "1000 eV": 5.89}, "its_peak": {"eV": 88, "Å²": 18.6}, "BEB_rate_coefficient_for_Maxwellian_electrons_m³_per_s": {"kT = 2 eV": 1.9e-16, "kT = 3 eV": 2e-15, "kT = 5 eV": 1.6e-14, "kT = 10 eV": 1e-13}, "agreement": "Its first level, at 10.12 eV, is 3% above ωB97M-V's vertical ionisation energy. Its peak is 13% above that on Hartree–Fock's levels, and its rate at kT = 3 eV is 22% above theirs."}, "in_ωB97M-V": {"dipole_moment_D": 3.25, "mean_polarisability_Å³": 11.8}, "atoms_in_ωB97X-D3(BJ)_Å": "Si 0.000 0.000 0.000; F -1.249 0.868 -0.446; F -0.592 -1.032 1.050; F 0.487 -0.824 -1.262; C 2.240 0.967 2.821; C 1.409 1.719 1.772; C 2.087 3.043 1.404; C 0.001 1.987 2.313; N 1.300 0.894 0.554; H 2.356 1.566 3.738; H 3.246 0.745 2.430; H 1.756 0.014 3.083; H 3.090 2.863 0.982; H 1.492 3.586 0.654; H 2.205 3.684 2.292; H 0.058 2.605 3.221; H -0.510 1.049 2.583; H -0.612 2.522 1.571; H 2.179 0.751 0.079", "run_times": ["ωB97X-D3(BJ) relaxations of a neutral species, with its vibrations, and its single points in four functionals and with spin–orbit coupling, and its ions at that structure, its Hartree–Fock orbitals and its dipole in small fields, in PySCF (19 atoms): 1,007 s on 8 vCPUs (AMD EPYC).", "ωB97X-D3(BJ) single points of a neutral and its cation, with the neutral's Hartree–Fock orbitals and G0W0 levels, in PySCF (19 atoms): 208 s on 8 vCPUs (AMD EPYC)."]}